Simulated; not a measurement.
{"material": "amorphous SiO₂/largely crystalline HfO₂ with an oxide layer of Ag, at 10.9×10¹⁴ cations/cm²", "family": "thinner and thicker dipole layers between amorphous silica and largely crystalline hafnia", "design": {"dopant": "Ag", "codopant": null, "share": 50, "cations": 12}, "added_cations_1e14_per_cm2": {"Ag": 10.88}, "method": "Learned potentials made this structure. NEP89 quenched the two films, and PET-MAD relaxed them, and then, with every mass set to 25 u, melted the middle of the stack at 5000 K, held it at 3200 K for 4.5 ps, cooled it to 1400 K in 9 ps and then to 100 K, and relaxed it. r²SCAN at 500 eV (PAW, Γ point, dipole correction) then relaxed it for up to 12 steps, towards 0.12 eV/Å. Atoms tagged 0 stayed where the potentials put them, and those tagged 2 moved as one body. The undoped stacks' and crystalline oxides' values were calculated beforehand in the DFT code, with the same PAW files. A threshold shift is the vacuum step of a blank, which is the same stack with a layer of HfO₂, less this stack's. The blank's layer has as many cations as this one. What HSE06 adds to the blank is taken from a blank with eight. No cell was tested for whether bonds still join the silica to the hafnia.", "check_against_measurements": "At this dose the method failed its check. With La, Al and Y, mean shifts from the blank were 0.37 V off, where predicting no shift gives 0.29, though the three came out in the measured order. From the stack with no layer, which wasn't the check's zero, they were 0.20 V off. The measured values were interpolated or scaled from other doses, and the other elements and quantities are unchecked at this one. No measured shift was compared for Ag.", "limits": "There is no silicon channel, gate metal or fixed charge, and the layer was put at the interface by hand. The potentials have no explicit long-range electrostatics. PET-MAD's energies favour large dipoles more than r²SCAN's do, so it probably exaggerates differences between layers. The slab's free faces can set its gap. The melt's height is fixed by an assumed volume for each oxide, which the added thickness mostly repeats.", "note": "This is one small glass. Its step scatters from glass to glass by 0.6 to 1.2 V, depending on the layer, so only the mean of many is a prediction. A state's shares are as the DFT code divides it among the atoms, and another division would give other shares.", "zero_of_the_shifts": "The blank only adds HfO₂ to HfO₂, which should shift nothing, yet its vacuum step lies 0.41 ± 0.05 V from that of the stack with no layer, for an unknown cause. So the zero of these shifts is unsure by about that much, and those from the blank were mostly more negative than the measured ones.", "threshold_shift_of_all_cells_V": {"mean": -1.134, "standard_error": 0.082, "cells": 111, "mean_from_the_stack_with_no_layer": -0.73}, "left_out_of_the_mean_because": "the gap was under 0.2 eV", "r2SCAN": {"vacuum_step_hafnia_less_silica_eV": 0.308, "slab_gap_eV": 0.123, "highest_filled_state_shares": {"Si": 0.0, "O": 0.42, "Hf": 0.03, "Ag": 0.55}, "lowest_empty_state_shares": {"Si": 0.26, "O": 0.39, "Hf": 0.0, "Ag": 0.35}, "threshold_shift_V": -1.831, "largest_force_left_eV_per_angstrom": 0.079, "dopants": {"Ag": {"effective_coordination_number": 2.67, "oxygen_bond_angstrom": 2.221, "share_of_its_oxygens_on_Si": 0.46, "share_of_its_oxygens_on_Hf": 0.62}}, "Si_O_Si_bridges": 42, "oxygens_on_one_Si": 11, "O_O_bonds": 0}, "structure_from_the_learned_potentials": {"cell_angstrom": [10.5, 10.5, 30.0], "elements": "Si O O O O O O O O O Si Si O Si O O O O O Si O O Si Si Si O O Si O O O O O Si Si Si Si O O O Si O Si O O Si O Si O O O O O O O Si Si O O Si O Si Si O O Si O O O O O Si Hf Hf O Hf Hf O O O Hf O Hf O O O O O O O O O O O Hf Hf O O O O O O O O O O O Hf O O O Hf O Hf Hf O Hf O O Hf O Hf Hf O O Hf O O Hf O O Hf Hf O Hf O O O Hf O Hf O O Hf Ag O Ag O Ag Ag Ag O O Ag Ag O O Ag Ag Ag Ag Ag", "tags": "010010000000111110100001100110100011110101010110101010110010011000011110111212122212222222211122112221121221121212111212122211122111212111121221111111111111111111", "positions_angstrom": [[1.001, 0.464, 6.456], [4.764, 10.394, 10.624], [0.733, 9.462, 5.83], [10.414, 1.648, 6.115], [1.239, 6.877, 14.606], [9.079, 9.995, 8.794], [3.467, 5.588, 7.669], [7.79, 6.24, 5.468], [2.524, 7.428, 5.843], [0.857, 7.606, 7.781], [3.625, 1.691, 6.92], [9.263, 5.832, 6.051], [3.253, 8.493, 14.523], [3.427, 9.488, 13.264], [2.918, 4.082, 9.837], [7.19, 6.275, 11.792], [5.248, 4.651, 10.984], [1.061, 4.887, 8.018], [2.971, 3.065, 14.48], [0.24, 6.236, 8.411], [2.949, 3.075, 7.407], [9.174, 3.035, 8.148], [0.988, 7.881, 6.179], [6.44, 5.638, 10.537], [3.021, 2.028, 13.266], [4.939, 6.402, 5.52], [7.831, 2.153, 6.09], [0.82, 0.282, 12.255], [0.731, 8.794, 9.966], [4.55, 7.909, 7.6], [4.941, 2.358, 9.821], [6.599, 3.22, 8.148], [0.977, 0.293, 8.062], [2.572, 4.368, 8.281], [8.447, 5.613, 12.588], [0.138, 10.167, 9.356], [2.777, 7.012, 15.095], [7.117, 9.147, 10.663], [10.41, 6.859, 5.459], [5.432, 3.908, 14.683], [3.802, 6.824, 6.635], [8.095, 2.417, 10.363], [9.294, 2.764, 6.524], [7.615, 4.911, 9.684], [5.089, 1.95, 6.252], [5.897, 9.682, 11.687], [0.345, 0.634, 10.683], [7.906, 3.385, 9.125], [2.04, 9.637, 12.353], [3.947, 0.714, 8.153], [3.7, 0.575, 13.668], [9.305, 6.053, 7.675], [10.103, 0.029, 13.238], [6.349, 5.993, 7.63], [4.671, 8.812, 12.413], [4.203, 3.481, 10.69], [7.565, 9.588, 9.124], [6.233, 4.165, 5.694], [3.574, 5.758, 14.418], [6.339, 5.727, 6.024], [6.504, 0.295, 8.898], [5.066, 0.844, 9.338], [3.921, 4.289, 15.08], [2.498, 0.951, 6.008], [7.126, 8.416, 8.105], [6.422, 2.822, 6.561], [9.533, 4.225, 5.799], [2.973, 6.961, 16.709], [5.659, 6.917, 9.85], [1.517, 1.712, 12.711], [6.613, 10.467, 12.866], [5.906, 7.376, 8.336], [1.598, 3.21, 20.293], [8.741, 0.278, 20.309], [8.118, 7.086, 18.693], [8.754, 7.079, 24.113], [6.829, 5.538, 18.38], [1.751, 8.334, 22.528], [9.245, 8.38, 15.969], [1.754, 0.359, 22.723], [3.503, 9.746, 23.012], [5.253, 8.334, 22.53], [7.37, 3.959, 15.113], [0.007, 5.93, 24.536], [3.503, 3.123, 24.483], [8.754, 5.607, 22.727], [0.004, 8.369, 24.485], [5.252, 3.083, 22.527], [7.0, 3.122, 24.482], [7.003, 8.372, 24.488], [3.505, 0.682, 24.537], [5.205, 4.299, 18.778], [3.485, 3.91, 20.817], [3.245, 9.544, 20.585], [3.504, 4.494, 23.012], [0.004, 9.744, 23.015], [1.578, 4.326, 18.583], [0.911, 8.887, 18.531], [0.004, 3.121, 24.481], [7.003, 0.682, 24.541], [1.754, 3.084, 22.527], [7.496, 1.93, 20.245], [0.03, 4.434, 20.929], [3.504, 5.932, 24.539], [5.188, 6.78, 18.461], [8.753, 8.334, 22.53], [5.256, 0.358, 22.723], [9.615, 8.185, 17.882], [8.674, 6.706, 13.748], [5.252, 5.608, 22.724], [7.406, 2.058, 15.509], [7.003, 9.744, 23.017], [10.415, 6.358, 17.268], [1.755, 7.079, 24.11], [8.802, 3.433, 20.396], [7.187, 9.723, 20.946], [9.947, 6.598, 15.26], [8.753, 0.358, 22.728], [3.582, 4.369, 16.639], [5.254, 1.829, 24.11], [7.011, 4.5, 20.81], [8.753, 1.83, 24.112], [5.253, 7.079, 24.113], [7.002, 5.933, 24.537], [10.165, 1.949, 20.17], [3.624, 0.35, 19.036], [4.054, 0.045, 17.15], [0.004, 0.682, 24.537], [1.755, 1.831, 24.11], [6.993, 5.346, 16.507], [5.041, 1.388, 19.703], [1.662, 8.378, 20.33], [7.002, 4.495, 23.012], [8.741, 9.97, 18.5], [0.005, 4.495, 23.011], [2.194, 1.61, 19.285], [8.684, 4.226, 18.52], [10.418, 9.562, 20.928], [5.405, 3.154, 20.385], [1.756, 5.609, 22.72], [10.354, 4.218, 17.39], [3.5, 8.373, 24.482], [8.753, 3.083, 22.528], [3.404, 5.612, 18.218], [10.284, 1.26, 15.012], [3.761, 2.777, 12.044], [8.183, 0.769, 16.942], [9.811, 5.362, 11.727], [0.632, 0.529, 17.789], [5.535, 1.044, 15.999], [10.075, 3.081, 11.355], [7.976, 4.179, 13.201], [2.48, 6.749, 19.684], [0.05, 6.972, 10.707], [8.148, 9.518, 14.261], [0.054, 2.37, 16.792], [9.484, 4.617, 15.564], [8.425, 7.343, 20.715], [2.975, 8.911, 9.967], [7.628, 1.873, 12.472], [4.698, 8.602, 17.469], [5.67, 8.28, 20.139]]}, "structure_after_r2SCAN": {"cell_angstrom": [10.5, 10.5, 30.0], "elements": "Si O O O O O O O O O Si Si O Si O O O O O Si O O Si Si Si O O Si O O O O O Si Si Si Si O O O Si O Si O O Si O Si O O O O O O O Si Si O O Si O Si Si O O Si O O O O O Si Hf Hf O Hf Hf O O O Hf O Hf O O O O O O O O O O O Hf Hf O O O O O O O O O O O Hf O O O Hf O Hf Hf O Hf O O Hf O Hf Hf O O Hf O O Hf O O Hf Hf O Hf O O O Hf O Hf O O Hf Ag O Ag O Ag Ag Ag O O Ag Ag O O Ag Ag Ag Ag Ag", "tags": "010010000000111110100001100110100011110101010110101010110010011000011110111212122212222222211122112221121221121212111212122211122111212111121221111111111111111111", "positions_angstrom": [[1.001, 0.464, 6.456], [4.768, 10.417, 10.613], [0.733, 9.462, 5.83], [10.414, 1.648, 6.115], [1.351, 7.109, 14.566], [9.079, 9.995, 8.794], [3.467, 5.588, 7.669], [7.79, 6.24, 5.468], [2.524, 7.428, 5.843], [0.857, 7.606, 7.781], [3.625, 1.691, 6.92], [9.263, 5.832, 6.051], [3.396, 8.643, 14.582], [3.545, 9.604, 13.31], [2.936, 4.11, 9.835], [7.304, 6.27, 11.747], [5.281, 4.674, 10.969], [1.061, 4.887, 8.018], [3.048, 3.213, 14.436], [0.24, 6.236, 8.411], [2.949, 3.075, 7.407], [9.174, 3.035, 8.148], [0.988, 7.881, 6.179], [6.471, 5.659, 10.529], [3.09, 2.126, 13.271], [4.939, 6.402, 5.52], [7.831, 2.153, 6.09], [0.923, 0.32, 12.274], [0.694, 8.764, 10.009], [4.55, 7.909, 7.6], [4.942, 2.379, 9.78], [6.599, 3.22, 8.148], [0.977, 0.293, 8.062], [2.572, 4.368, 8.281], [8.665, 5.594, 12.351], [0.141, 10.154, 9.36], [2.872, 7.161, 15.102], [7.132, 9.164, 10.666], [10.41, 6.859, 5.459], [5.51, 4.125, 14.506], [3.802, 6.824, 6.635], [8.069, 2.43, 10.377], [9.294, 2.764, 6.524], [7.602, 4.92, 9.633], [5.089, 1.95, 6.252], [5.95, 9.79, 11.674], [0.427, 0.614, 10.679], [7.906, 3.385, 9.125], [2.169, 9.706, 12.356], [3.947, 0.714, 8.153], [3.777, 0.69, 13.689], [9.305, 6.053, 7.675], [10.217, 0.067, 13.257], [6.349, 5.993, 7.63], [4.792, 8.914, 12.47], [4.235, 3.509, 10.666], [7.565, 9.588, 9.124], [6.233, 4.165, 5.694], [3.617, 5.912, 14.362], [6.339, 5.727, 6.024], [6.504, 0.295, 8.898], [5.068, 0.858, 9.328], [4.013, 4.452, 15.016], [2.498, 0.951, 6.008], [7.126, 8.416, 8.105], [6.422, 2.822, 6.561], [9.533, 4.225, 5.799], [3.056, 7.079, 16.698], [5.68, 6.938, 9.857], [1.6, 1.776, 12.675], [6.659, 10.703, 12.751], [5.906, 7.376, 8.336], [1.658, 3.469, 20.202], [8.803, 0.532, 20.23], [8.238, 7.317, 18.559], [8.813, 7.349, 24.008], [6.894, 5.774, 18.362], [1.809, 8.603, 22.424], [9.222, 8.592, 15.788], [1.812, 0.628, 22.618], [3.562, 10.015, 22.907], [5.312, 8.603, 22.426], [7.415, 4.193, 15.1], [0.065, 6.199, 24.432], [3.562, 3.392, 24.379], [8.812, 5.876, 22.622], [0.062, 8.639, 24.38], [5.31, 3.352, 22.422], [7.058, 3.391, 24.378], [7.061, 8.641, 24.383], [3.563, 0.952, 24.432], [5.297, 4.493, 18.691], [3.547, 4.175, 20.677], [3.29, 9.786, 20.468], [3.562, 4.764, 22.907], [0.062, 10.014, 22.91], [1.629, 4.572, 18.471], [0.963, 9.107, 18.428], [0.063, 3.39, 24.377], [7.061, 0.952, 24.437], [1.812, 3.354, 22.422], [7.53, 2.21, 20.155], [0.092, 4.696, 20.82], [3.563, 6.201, 24.435], [5.268, 6.995, 18.428], [8.811, 8.603, 22.426], [5.314, 0.627, 22.618], [9.683, 8.428, 17.726], [9.33, 6.816, 13.155], [5.311, 5.878, 22.619], [7.403, 2.333, 15.585], [7.062, 10.014, 22.912], [10.524, 6.642, 17.07], [1.814, 7.348, 24.006], [8.87, 3.699, 20.294], [7.24, 9.996, 20.839], [10.015, 6.879, 15.069], [8.811, 0.627, 22.623], [3.725, 4.51, 16.58], [5.313, 2.099, 24.006], [7.079, 4.784, 20.672], [8.812, 2.099, 24.007], [5.311, 7.349, 24.008], [7.06, 6.202, 24.432], [10.212, 2.21, 20.058], [3.645, 0.598, 18.943], [4.02, 0.231, 17.05], [0.063, 0.951, 24.433], [1.813, 2.1, 24.006], [6.974, 5.549, 16.466], [5.078, 1.61, 19.6], [1.72, 8.6, 20.232], [7.06, 4.764, 22.907], [8.849, 10.203, 18.418], [0.063, 4.764, 22.907], [2.217, 1.858, 19.183], [8.774, 4.489, 18.41], [10.477, 9.848, 20.825], [5.502, 3.357, 20.298], [1.815, 5.878, 22.616], [10.414, 4.53, 17.269], [3.558, 8.642, 24.378], [8.811, 3.353, 22.424], [3.498, 5.75, 18.205], [10.347, 1.424, 14.962], [3.842, 2.807, 12.025], [8.242, 1.032, 16.946], [9.824, 5.137, 11.25], [0.686, 0.832, 17.683], [5.587, 1.268, 16.114], [10.053, 2.852, 11.361], [8.176, 4.292, 13.17], [2.57, 6.981, 19.6], [0.005, 6.954, 10.67], [8.091, 9.984, 14.359], [0.094, 2.705, 16.618], [9.45, 4.962, 15.445], [8.532, 7.687, 20.57], [2.982, 8.905, 10.123], [7.364, 2.234, 12.587], [4.768, 8.808, 17.407], [5.707, 8.5, 20.081]]}, "run_times": ["melt and quench of 2 cells with the learned potential PET-MAD, 64 runs (162 atoms): 2,714 to 6,648 s each on 4 vCPUs (AMD EPYC, Intel Xeon).", "r²SCAN relaxation, 126 runs (162 atoms): 126 to 1,139 s each on 16 vCPUs (AMD EPYC, Intel Xeon).", "HSE06 single point, 3 runs (162 atoms): 479 to 527 s each on 16 vCPUs (AMD EPYC)."]}